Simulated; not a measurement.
{"formula": "Co(N2H5)2(SO4)2", "space_group": "P-1", "property": "infrared spectrum", "method": {"name": "r²SCAN+U+rVV10 (U = 2.3 eV on Co), from the harmonic vibrations at Γ and the Born charges, with those charges from Berry phases, and with the electronic permittivity in HSE06", "program": "dft", "known_error": "In our tests of r²SCAN on 200 measured infrared and Raman lines of 41 crystals, half of the frequencies were within 1.6% and nine in ten within 7%, soft ones worst, but no intensity was compared with a measurement; none of those tests was on a magnet."}, "notes": ["In our tests HSE06's electronic permittivity was 5% below the measured one in MnO, and 7 to 25% below PBEsol+U's in four oxides.", "By symmetry, the optical modes are 36Ag, seen in Raman spectra alone; and 36Au, seen in infrared spectra alone.", "Only a few kinds of bond are examined in naming a mode's motion, so it may also stretch others.", "The lines are at their harmonic, transverse frequencies. Stability away from Γ wasn't calculated. Intensities are areas, averaged over directions and for a mole of the formula as it's written. A relative one has the largest as 100, and is null where symmetry forbids the line. Only the main shares of the kinetic energy are given.", "Harmonic stretches of bonds to H lie several per cent above the real ones.", "The remaining notes are on the crystal's structure and ground state.", "In our tests on oxides, the gap in r²SCAN with a U missed measured ones by 0.5 eV on average, and was about as often too wide as too narrow.", "r²SCAN+U+rVV10 can choose the wrong magnetic order, or give one to a crystal that really has none."], "caution": "Some of these results are doubtful; see the notes after them.", "structure": {"cell": {"a": 5.322, "b": 5.729, "c": 7.25, "alpha": 92.91, "beta": 105.5, "gamma": 98.5}, "sites": [["Co", "1a", 0, 0, 0], ["N", "2i", 0.063, 0.8269, 0.2558], ["N", "2i", 0.2599, 0.6747, 0.2834], ["H", "2i", 0.1209, 0.941, 0.378], ["H", "2i", 0.108, 0.2774, 0.7376], ["H", "2i", 0.2126, 0.5471, 0.1701], ["H", "2i", 0.2778, 0.5972, 0.412], ["H", "2i", 0.4373, 0.7809, 0.2882], ["S", "2i", 0.3609, 0.7481, 0.7809], ["O", "2i", 0.1611, 0.7288, 0.8924], ["O", "2i", 0.3045, 0.529, 0.6491], ["O", "2i", 0.34, 0.9552, 0.668], ["O", "2i", 0.3708, 0.2333, 0.0844]], "relaxed_in": "r²SCAN+U+rVV10 (U = 2.3 eV on Co)", "starting_structure": "a calculated one from the Materials Cloud three-dimensional crystals database, as copied in the data set Massive Atomic Diversity"}, "values": {"infrared_active_lines": 36, "strongest_line_cm-1": 3165, "its_intensity_km_per_mol": 2526, "total_intensity_km_per_mol": 17186, "highest_polar_longitudinal_frequency_cm-1": 3462, "lines": [{"frequency_cm-1": 72, "symmetry": "Ag", "relative_intensity": null, "raman_active": true, "kinetic_energy": "O 63%, S 19%", "motion": "shifts SO₄ groups"}, {"frequency_cm-1": 101, "symmetry": "Ag", "relative_intensity": null, "raman_active": true, "kinetic_energy": "O 69%, S 19%", "motion": "shifts SO₄ groups"}, {"frequency_cm-1": 107, "symmetry": "Au", "relative_intensity": 1, "raman_active": false, "kinetic_energy": "O 76%", "motion": "turns SO₄ groups"}, {"frequency_cm-1": 123, "symmetry": "Ag", "relative_intensity": null, "raman_active": true, "kinetic_energy": "O 54%, S 21%, N 17%", "motion": "shifts SO₄ groups"}, {"frequency_cm-1": 138, "symmetry": "Ag", "relative_intensity": null, "raman_active": true, "kinetic_energy": "O 79%", "motion": "turns SO₄ groups"}, {"frequency_cm-1": 139, "symmetry": "Au", "relative_intensity": 1, "raman_active": false, "kinetic_energy": "O 65%, Co 20%", "motion": "turns SO₄ groups"}, {"frequency_cm-1": 153, "symmetry": "Au", "relative_intensity": 2, "raman_active": false, "kinetic_energy": "Co 44%, O 38%"}, {"frequency_cm-1": 171, "symmetry": "Ag", "relative_intensity": null, "raman_active": true, "kinetic_energy": "O 65%, N 23%", "motion": "turns SO₄ groups"}, {"frequency_cm-1": 171, "symmetry": "Au", "relative_intensity": 6, "raman_active": false, "kinetic_energy": "O 48%, Co 28%"}, {"frequency_cm-1": 197, "symmetry": "Ag", "relative_intensity": null, "raman_active": true, "kinetic_energy": "N 45%, O 32%"}, {"frequency_cm-1": 212, "symmetry": "Au", "relative_intensity": 5, "raman_active": false, "kinetic_energy": "O 44%, Co 33%, N 15%"}, {"frequency_cm-1": 217, "symmetry": "Ag", "relative_intensity": null, "raman_active": true, "kinetic_energy": "O 67%, N 22%", "motion": "turns SO₄ groups"}, {"frequency_cm-1": 222, "symmetry": "Au", "relative_intensity": 12, "raman_active": false, "kinetic_energy": "N 36%, H 28%, Co 16%"}, {"frequency_cm-1": 225, "symmetry": "Au", "relative_intensity": 3, "raman_active": false, "kinetic_energy": "N 40%, Co 28%, H 16%"}, {"frequency_cm-1": 237, "symmetry": "Ag", "relative_intensity": null, "raman_active": true, "kinetic_energy": "N 48%, H 25%, O 24%"}, {"frequency_cm-1": 253, "symmetry": "Ag", "relative_intensity": null, "raman_active": true, "kinetic_energy": "N 47%, O 27%, H 20%"}, {"frequency_cm-1": 254, "symmetry": "Au", "relative_intensity": 9, "raman_active": false, "kinetic_energy": "O 49%, N 20%"}, {"frequency_cm-1": 259, "symmetry": "Au", "relative_intensity": 9, "raman_active": false, "kinetic_energy": "N 47%, O 28%"}, {"frequency_cm-1": 294, "symmetry": "Ag", "relative_intensity": null, "raman_active": true, "kinetic_energy": "N 62%, O 19%, H 18%", "motion": "shifts N₂H₅ groups"}, {"frequency_cm-1": 314, "symmetry": "Au", "relative_intensity": 13, "raman_active": false, "kinetic_energy": "N 50%, Co 21%, H 17%"}, {"frequency_cm-1": 385, "symmetry": "Ag", "relative_intensity": null, "raman_active": true, "kinetic_energy": "N 63%, H 36%", "motion": "turns N₂H₅ groups"}, {"frequency_cm-1": 389, "symmetry": "Au", "relative_intensity": 4, "raman_active": false, "kinetic_energy": "H 74%"}, {"frequency_cm-1": 396, "symmetry": "Ag", "relative_intensity": null, "raman_active": true, "kinetic_energy": "H 74%, N 21%", "motion": "turns N₂H₅ groups"}, {"frequency_cm-1": 418, "symmetry": "Au", "relative_intensity": 0, "raman_active": false, "kinetic_energy": "N 47%, H 26%", "motion": "stretches Co–N"}, {"frequency_cm-1": 441, "symmetry": "Ag", "relative_intensity": null, "raman_active": true, "kinetic_energy": "O 98%", "motion": "bends SO₄ groups"}, {"frequency_cm-1": 460, "symmetry": "Au", "relative_intensity": 0, "raman_active": false, "kinetic_energy": "O 84%", "motion": "bends SO₄ groups"}, {"frequency_cm-1": 463, "symmetry": "Ag", "relative_intensity": null, "raman_active": true, "kinetic_energy": "O 99%", "motion": "bends SO₄ groups"}, {"frequency_cm-1": 483, "symmetry": "Au", "relative_intensity": 1, "raman_active": false, "kinetic_energy": "O 92%", "motion": "bends SO₄ groups"}, {"frequency_cm-1": 587, "symmetry": "Au", "relative_intensity": 4, "raman_active": false, "kinetic_energy": "O 55%, H 21%, S 18%", "motion": "bends SO₄ groups"}, {"frequency_cm-1": 590, "symmetry": "Ag", "relative_intensity": null, "raman_active": true, "kinetic_energy": "O 47%, H 32%, S 18%", "motion": "bends SO₄ groups"}, {"frequency_cm-1": 602, "symmetry": "Au", "relative_intensity": 16, "raman_active": false, "kinetic_energy": "O 56%, H 23%, S 16%", "motion": "bends SO₄ groups"}, {"frequency_cm-1": 607, "symmetry": "Ag", "relative_intensity": null, "raman_active": true, "kinetic_energy": "O 49%, H 34%", "motion": "bends SO₄ groups"}, {"frequency_cm-1": 613, "symmetry": "Ag", "relative_intensity": null, "raman_active": true, "kinetic_energy": "O 67%, S 21%", "motion": "bends SO₄ groups"}, {"frequency_cm-1": 614, "symmetry": "Au", "relative_intensity": 5, "raman_active": false, "kinetic_energy": "O 65%, S 20%", "motion": "bends SO₄ groups"}, {"frequency_cm-1": 639, "symmetry": "Ag", "relative_intensity": null, "raman_active": true, "kinetic_energy": "O 69%, S 17%", "motion": "bends SO₄ groups"}, {"frequency_cm-1": 646, "symmetry": "Au", "relative_intensity": 4, "raman_active": false, "kinetic_energy": "O 52%, H 30%", "motion": "bends SO₄ groups"}, {"frequency_cm-1": 982, "symmetry": "Au", "relative_intensity": 2, "raman_active": false, "kinetic_energy": "O 99%", "motion": "stretches S–O symmetrically"}, {"frequency_cm-1": 982, "symmetry": "Ag", "relative_intensity": null, "raman_active": true, "kinetic_energy": "O 95%", "motion": "stretches S–O symmetrically"}, {"frequency_cm-1": 1018, "symmetry": "Ag", "relative_intensity": null, "raman_active": true, "kinetic_energy": "N 33%, O 32%, S 19%"}, {"frequency_cm-1": 1027, "symmetry": "Au", "relative_intensity": 18, "raman_active": false, "kinetic_energy": "N 79%", "motion": "stretches N–N"}, {"frequency_cm-1": 1038, "symmetry": "Ag", "relative_intensity": null, "raman_active": true, "kinetic_energy": "N 53%, O 22%, S 18%"}, {"frequency_cm-1": 1062, "symmetry": "Au", "relative_intensity": 78, "raman_active": false, "kinetic_energy": "O 49%, S 40%", "motion": "stretches S–O antisymmetrically"}, {"frequency_cm-1": 1069, "symmetry": "Au", "relative_intensity": 80, "raman_active": false, "kinetic_energy": "O 43%, S 33%, H 22%", "motion": "stretches S–O antisymmetrically"}, {"frequency_cm-1": 1078, "symmetry": "Ag", "relative_intensity": null, "raman_active": true, "kinetic_energy": "O 38%, S 31%, H 28%", "motion": "stretches S–O antisymmetrically"}, {"frequency_cm-1": 1087, "symmetry": "Au", "relative_intensity": 74, "raman_active": false, "kinetic_energy": "O 44%, S 32%, H 15%", "motion": "stretches S–O antisymmetrically"}, {"frequency_cm-1": 1115, "symmetry": "Ag", "relative_intensity": null, "raman_active": true, "kinetic_energy": "O 42%, S 33%, H 18%", "motion": "stretches S–O antisymmetrically"}, {"frequency_cm-1": 1127, "symmetry": "Au", "relative_intensity": 5, "raman_active": false, "kinetic_energy": "H 66%", "motion": "bends N₂H₅ groups"}, {"frequency_cm-1": 1162, "symmetry": "Ag", "relative_intensity": null, "raman_active": true, "kinetic_energy": "H 52%, O 24%, S 20%"}, {"frequency_cm-1": 1186, "symmetry": "Ag", "relative_intensity": null, "raman_active": true, "kinetic_energy": "H 72%", "motion": "bends N₂H₅ groups"}, {"frequency_cm-1": 1193, "symmetry": "Au", "relative_intensity": 2, "raman_active": false, "kinetic_energy": "H 73%", "motion": "bends N₂H₅ groups"}, {"frequency_cm-1": 1346, "symmetry": "Ag", "relative_intensity": null, "raman_active": true, "kinetic_energy": "H 74%, N 26%", "motion": "bends N₂H₅ groups"}, {"frequency_cm-1": 1353, "symmetry": "Au", "relative_intensity": 3, "raman_active": false, "kinetic_energy": "H 74%, N 25%", "motion": "bends N₂H₅ groups"}, {"frequency_cm-1": 1455, "symmetry": "Au", "relative_intensity": 0, "raman_active": false, "kinetic_energy": "H 80%, N 19%", "motion": "bends N₂H₅ groups"}, {"frequency_cm-1": 1458, "symmetry": "Ag", "relative_intensity": null, "raman_active": true, "kinetic_energy": "H 80%, N 20%", "motion": "bends N₂H₅ groups"}, {"frequency_cm-1": 1535, "symmetry": "Au", "relative_intensity": 11, "raman_active": false, "kinetic_energy": "H 87%", "motion": "bends N₂H₅ groups"}, {"frequency_cm-1": 1542, "symmetry": "Ag", "relative_intensity": null, "raman_active": true, "kinetic_energy": "H 89%", "motion": "bends N₂H₅ groups"}, {"frequency_cm-1": 1607, "symmetry": "Ag", "relative_intensity": null, "raman_active": true, "kinetic_energy": "H 96%", "motion": "bends N₂H₅ groups"}, {"frequency_cm-1": 1617, "symmetry": "Au", "relative_intensity": 3, "raman_active": false, "kinetic_energy": "H 96%", "motion": "bends N₂H₅ groups"}, {"frequency_cm-1": 1660, "symmetry": "Au", "relative_intensity": 2, "raman_active": false, "kinetic_energy": "H 96%", "motion": "bends N₂H₅ groups"}, {"frequency_cm-1": 1662, "symmetry": "Ag", "relative_intensity": null, "raman_active": true, "kinetic_energy": "H 96%", "motion": "bends N₂H₅ groups"}, {"frequency_cm-1": 1677, "symmetry": "Ag", "relative_intensity": null, "raman_active": true, "kinetic_energy": "H 98%", "motion": "bends N₂H₅ groups"}, {"frequency_cm-1": 1678, "symmetry": "Au", "relative_intensity": 8, "raman_active": false, "kinetic_energy": "H 97%", "motion": "bends N₂H₅ groups"}, {"frequency_cm-1": 3074, "symmetry": "Ag", "relative_intensity": null, "raman_active": true, "kinetic_energy": "H 93%", "motion": "stretches N–H"}, {"frequency_cm-1": 3093, "symmetry": "Au", "relative_intensity": 99, "raman_active": false, "kinetic_energy": "H 93%", "motion": "stretches N–H"}, {"frequency_cm-1": 3159, "symmetry": "Ag", "relative_intensity": null, "raman_active": true, "kinetic_energy": "H 93%", "motion": "stretches N–H"}, {"frequency_cm-1": 3165, "symmetry": "Au", "relative_intensity": 100, "raman_active": false, "kinetic_energy": "H 93%", "motion": "stretches N–H"}, {"frequency_cm-1": 3336, "symmetry": "Ag", "relative_intensity": null, "raman_active": true, "kinetic_energy": "H 94%", "motion": "stretches N–H"}, {"frequency_cm-1": 3336, "symmetry": "Au", "relative_intensity": 40, "raman_active": false, "kinetic_energy": "H 94%", "motion": "stretches N–H"}, {"frequency_cm-1": 3414, "symmetry": "Au", "relative_intensity": 24, "raman_active": false, "kinetic_energy": "H 93%", "motion": "stretches N–H"}, {"frequency_cm-1": 3417, "symmetry": "Ag", "relative_intensity": null, "raman_active": true, "kinetic_energy": "H 93%", "motion": "stretches N–H"}, {"frequency_cm-1": 3446, "symmetry": "Ag", "relative_intensity": null, "raman_active": true, "kinetic_energy": "H 93%", "motion": "stretches N–H"}, {"frequency_cm-1": 3448, "symmetry": "Au", "relative_intensity": 30, "raman_active": false, "kinetic_energy": "H 93%", "motion": "stretches N–H"}]}, "ground_state": {"method": "r²SCAN+U+rVV10", "program": "dft", "energy_above_hull_meV_per_atom": 87, "magnetic_order": "antiferromagnetic"}, "notes_on_the_results": {"notes": ["The second strongest line, at 3093 cm⁻¹, is 99% as strong as the strongest, so a small error could make them change places.", "The Born charges, as means over directions and each element's atoms, are 2.17 for Co, −0.46 for N, 0.49 for H, 3.58 for S and −1.55 for O. A line's dipole needn't follow from the mean Born charges, since their principal values run from 1.74 to 2.62 for Co, from −0.74 to −0.10 for N, from 0.18 to 1.25 for H and from −2.67 to −0.92 for O."]}, "run_times": {"this_property": ["r²SCAN+U+rVV10 finite-difference Γ-point phonons with their ground state (50 atoms, 24 k-points, spin-polarised): 34 min on 16 vCPUs (AMD EPYC).", "r²SCAN+U+rVV10 single point with Berry-phase polarisation, 76 runs (50 atoms, 36 k-points, spin-polarised): 14 to 81 s each on 16 vCPUs, summing to 43 min.", "HSE06 single point (50 atoms, 8 k-points, spin-polarised): 37 s on 16 vCPUs (AMD EPYC).", "HSE06 DFPT permittivity and Born charges with their ground state (50 atoms, 8 k-points, further k-points of its own for the field's response, spin-polarised): 6.3 min on 32 vCPUs (Intel Xeon).", "Together these used 24 vCPU-hours."]}}